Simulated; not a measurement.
{"series": "SiH3N(CH3)2* → N(CH3)2* + SiH3* on NiSi₂(111)", "what_changes": "the layer that covers the face", "about": "These values are gathered from the members' own records, and the series may have further members that aren't given here. A pair of members is compared in the methods that have both. The methods disagree on it if two put it in opposite orders, each by more than any stated margin, and it's otherwise too close to tell if one is within that margin. Signs are counted likewise. A percentage is null where the mean size is within the margin. Agreement between methods doesn't show that they're right.", "quantities": [{"quantity": "the top above the free molecule, in eV", "methods_and_checks": ["Plane-wave PAW DFT. rev-vdW-DF2 made the structures and vibrations, from starts that learned potentials proposed, and r²SCAN+rVV10, optB88-vdW and RPBE are single points on those structures. optB88-vdW is close kin to rev-vdW-DF2, so their agreement shows little. RPBE has no dispersion, so it binds large fragments too weakly, to the slab and to each other. A star marks what is adsorbed. Energies are electronic, with no zero-point energy unless they say so. PET-MAD ran with D3 dispersion. A covered cell keeps its whole layer, and no barrier to getting through that is counted. Against 15 barriers of small molecules on Ru, Rh, Ir and NiAl, derived from measurements (three are those of functionals that match molecular beams, one of them RPBE), the mean absolute error was 0.41 eV (46% of the mean size) in rev-vdW-DF2, 0.50 (55%) in r²SCAN+rVV10, 0.35 (39%) in optB88-vdW and 0.16 (18%) in RPBE. On average rev-vdW-DF2 put the 7 from the gas 0.56 eV (77%) too low, the 5 splittings on the surface 0.29 eV (31%) too low and the 3 recombinations 0.28 eV (22%) too high. In rev-vdW-DF2, 29 differences between them of over 0.2 eV (0.87 on average) were 58% off, and 86% had the right sign. So rev-vdW-DF2 missed our pass mark (0.2 eV and 25%, with differences under 50% off and 85% right in sign). RPBE met it. Trends between faces are barely tested. No measured case had a halogen, a precursor or a large ligand, or was on Mo or a silicide. That check is of clean faces. Among spectators only two values were checked, water's binding among O on Ru and CO's barrier to burning among O on Rh (with 0.44 of a layer, against the measured 0.5), and the mean absolute error was 0.18 eV (20% of the mean size) in rev-vdW-DF2, 0.33 (37%) in r²SCAN+rVV10, 0.18 (21%) in optB88-vdW and 0.27 (30%) in RPBE. These are too few for a pass."], "members": [{"member": "none", "note": "On the lowest proposed path DFT couldn't converge this step's saddle, so the barrier is only an estimate, which may be too high or too low.", "rev-vdW-DF2": -0.52, "r²SCAN+rVV10": -0.63, "optB88-vdW": -0.52, "RPBE": 0.56}, {"member": "N(CH3)2*, 4 in the cell, or 3.5 a nm²", "note": "Its own record lists doubts. ", "rev-vdW-DF2": 0.99, "r²SCAN+rVV10": 0.88, "optB88-vdW": 0.92, "RPBE": 3.13}, {"member": "Cl*, 10 in the cell, or 8.7 a nm²", "note": "Its own record lists doubts.", "rev-vdW-DF2": 2.66, "r²SCAN+rVV10": 3.05, "optB88-vdW": 2.56, "RPBE": 4.77}, {"member": "Ni*, 18 in the cell, or 15.6 a nm²", "rev-vdW-DF2": -1.2, "r²SCAN+rVV10": -1.58, "optB88-vdW": -0.97, "RPBE": 0.07}, {"member": "Si*, 18 in the cell, or 15.6 a nm²", "note": "Its own record lists doubts. ", "r²SCAN+rVV10": -0.4, "optB88-vdW": -0.53, "RPBE": 0.67}]}]}